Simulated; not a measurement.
{"formula": "C4H9NOS2", "space_group": "P-1", "property": "band gap under pressure", "method": {"name": "r²SCAN+rVV10, from cells of slightly less and more volume with the shape and atoms relaxed, at 0 K", "program": "dft", "known_error": "In our tests of r²SCAN on nine mostly stiff crystals without moments, the gap's dE/d ln V was on average 1.0 eV from the measured one and its dE/dP 7 meV per GPa, though a soft crystal's error per GPa can be many times that."}, "notes": ["Its molecules, chains or layers are only weakly bound to one another, so the modulus, and any slope per GPa, is rough.", "The remaining notes are on the crystal's structure and ground state.", "In a crystal of molecules, the gap in r²SCAN+rVV10 was typically 35 to 45% narrower than by G₀W₀ in our tests."], "caution": "Some of these results are doubtful; see the notes after them.", "structure": {"cell": {"a": 6.489, "b": 6.746, "c": 8.058, "alpha": 110.41, "beta": 94.05, "gamma": 94}, "sites": [["C", "2i", 0.0537, 0.4159, 0.2233], ["C", "2i", 0.1938, 0.2183, 0.4537], ["C", "2i", 0.2253, 0.3781, 0.1007], ["C", "2i", 0.4181, 0.0835, 0.2125], ["H", "2i", 0.0868, 0.5563, 0.845], ["H", "2i", 0.0983, 0.5563, 0.3423], ["H", "2i", 0.1366, 0.1699, 0.5592], ["H", "2i", 0.1797, 0.2429, 0.9773], ["H", "2i", 0.2556, 0.3853, 0.5094], ["H", "2i", 0.2595, 0.5208, 0.0684], ["H", "2i", 0.2922, 0.9949, 0.1097], ["H", "2i", 0.4067, 0.8479, 0.4477], ["H", "2i", 0.4431, 0.9999, 0.8127], ["O", "2i", 0.3008, 0.8741, 0.3648], ["N", "2i", 0.3635, 0.0922, 0.388], ["S", "2i", 0.0293, 0.8013, 0.7047], ["S", "2i", 0.4744, 0.342, 0.198]], "relaxed_in": "r²SCAN+rVV10", "starting_structure": "a measured one from the Crystallography Open Database"}, "values": {"gap_slope_with_pressure_meV_per_GPa": -64.2, "gap_slope_with_log_volume_eV": 0.78, "least_direct_gap_slope_with_log_volume_eV": 1.62, "hydrostatic_bulk_modulus_GPa": 12.2}, "ground_state": {"method": "r²SCAN+rVV10", "program": "dft", "energy_above_hull_meV_per_atom": 254, "band_gap_eV": 4.6, "magnetic_order": "none"}, "notes_on_the_results": {"notes": ["With 2% less and more volume (steps of 0.02 in ln V), and the shape and atoms relaxed, the pressure changes by +0.26 and −0.22 GPa, which is a bulk modulus of 12.2 GPa. Each 1% of volume changes a by 0.17%, b by 0.15% and c by 0.64%, and the angles too.", "The r²SCAN+rVV10 gap changes by −16 meV when squeezed and by +15 meV when stretched, so dE/d ln V is 0.78 eV and dE/dP is −64.2 meV per GPa.", "The least direct gap changes by −33 meV when squeezed and by +32 meV when stretched, so its dE/d ln V is 1.62 eV and its dE/dP is −133.0 meV per GPa.", "Its elastic constants didn't settle whether the structure is mechanically stable, and these results are for it with its symmetry kept.", "A slope of under 1 eV in the volume is within the method's error, so even its sign is unsure.", "The remaining notes are on the crystal's structure and ground state.", "Its volume ends 6% smaller than in the measured structure from which it began. The calculation leaves out thermal and zero-point expansion.", "The crystal's relaxation began in space group P1 with 34 atoms in the primitive cell, and ended within 0.03 Å of the higher symmetry of space group P-1."]}, "run_times": {"this_property": ["r²SCAN+rVV10 relaxation in a fixed cell, 11 runs (34 atoms, 120 k-points): from 29 s (1 step) to 2.2 min (9 steps) on 16 vCPUs, summing to 16 min.", "r²SCAN+rVV10 single point with band energies, 3 runs (34 atoms, 36 k-points, bands at 87 k-points): 19 to 31 s each on 16 vCPUs (Intel Xeon), summing to 72 s.", "Together these used 4.7 vCPU-hours."]}}